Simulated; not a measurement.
{"formula": "VPd6Al", "space_group": "P4/mmm", "property": "magnetocrystalline anisotropy and orbital moments", "method": {"name": "r²SCAN with spin–orbit coupling, in the projected form, by second variation, summed by tetrahedra", "program": "dft", "known_error": "On 20 ferromagnetic metals in our tests, given their measured structures and orders, it had the measured easy direction for 16 and the anisotropy constant within a factor of two for 10, but another order can reverse its sign. r²SCAN has no unique form for spins that can tilt. On 60 random magnets with small cells, in the DFT code but with smearing, older PAW data and coarser k-meshes, the spin–orbit part in its multicollinear form, which we trust less, differed from the projected form's by a median of 21%, and had the other sign for 6. In the projected form, second variation came within 10% of self-consistent runs for 56 of the 58 of those that had both."}, "notes": ["In the calculated order, spins are opposed in all of the V–V pairs at 3.87 Å and in none at 5.47 Å. The real crystal's pattern can be another.", "The anisotropy is for 0 K, and includes the dipolar energy. We haven't tested the orbital moments against measurements.", "The remaining notes are on the crystal's structure and ground state.", "r²SCAN can give a metal moments that are too large, or that the real one lacks, and can choose the wrong order."], "caution": "Some of these results are doubtful; see the notes after them.", "values": {"anisotropy_constant_MJ_per_m3": 0.022, "anisotropy_energy_meV_per_magnetic_atom": 0.016, "easy_axis": "c", "direction_is_clear_of_the_k_point_error": false, "orbital_moments_μB": {"spins along c": {"V": 0.009}, "spins along a": {"V": 0.009}}}, "structure": {"cell": {"a": 3.866, "c": 7.754}, "sites": [["V", "1a", 0, 0, 0], ["Pd", "1c", 0.5, 0.5, 0], ["Pd", "1d", 0.5, 0.5, 0.5], ["Pd", "4i", 0, 0.5, 0.2488], ["Al", "1b", 0, 0, 0.5]], "relaxed_in": "r²SCAN", "starting_structure": "a calculated one from the Alexandria database"}, "ground_state": {"method": "r²SCAN", "program": "dft", "energy_above_hull_meV_per_atom": 2, "magnetic_order": "antiferromagnetic"}, "notes_on_the_results": {"notes": ["Spin–orbit coupling is added to the collinear state by second variation. In r²SCAN the spin moments within atomic spheres are V ±1.58 μB.", "The easy axis comes out as c. Spins at right angles to it, along a, cost 0.0158 meV per magnetic atom more, so K = 0.0219 MJ/m³, to within about 0.0162 from the k-points and how they are summed. K is too near its error, so which direction is easier isn't settled.", "In meV per magnetic atom, the energy along a less that along c is made of +0.0029 from spin–orbit coupling in second variation with smearing, +0.0079 from removing the smearing and +0.0050 from the dipolar fields between the atoms (without a sample's shape). Half the change in each element's spin–orbit energy is V +0.0104, Pd −0.0152, Al −0.0001. That splits what two elements cause together equally between them, and would add up to the first part if second order were exact. Here the shares add up to −0.0049, which is far from it, so they are at best a rough guide to which element causes the anisotropy.", "Orbital moments are means over a site's atoms, projected on orthogonalised (Löwdin) atomic orbitals, in second variation, and positive where parallel to the atom's spin.", "The elements' parts nearly cancel, so second variation may be far off a self-consistent result.", "The dipolar part is summed over the spin density of the run without spin–orbit coupling. It leaves out each atom's field on itself, taking an atom to be all the points that lie nearest to it. With touching spheres as the atoms, it would be +0.0053 meV per magnetic atom, in place of +0.0050.", "In its projected form, r²SCAN sees the spin density only along the direction that is being tested, so a tilt of the spins away from that direction has no exchange field.", "By the DFT code's own check, second variation's spin–orbit part may be off even in sign, through terms of higher order in the coupling or too coarse a k-mesh.", "The finest k-mesh has 1,944 points. The directions' energies are summed on it by tetrahedra, which have no smearing but converge more slowly with the k-mesh. The density, the spin and orbital moments and the elements' shares have a Gaussian smearing of 0.1 eV. The PAW data and the cutoff, of 429 eV, are the defaults of the DFT code."]}, "run_times": {"this_property": ["r²SCAN single point (16 atoms, 243 k-points, spin-polarised): 26 s on 8 vCPUs (Intel Xeon).", "NumPy and SciPy, dipolar sum over the spin density: 7 s on 8 vCPUs (Intel Xeon).", "r²SCAN single point with force-theorem magnetic anisotropy, continued from the converged state (16 atoms, 243 k-points, 1,944-point k-mesh for the non-self-consistent bands, spin-polarised): 2.9 min on 8 vCPUs (Intel Xeon).", "Together these used 28 vCPU-minutes."]}}